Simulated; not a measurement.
{"formula": "PbPuV2O8", "space_group": "C2/m", "property": "orbital make-up of the electronic states", "method": {"name": "r²SCAN+U (U = 1 eV on Pu and 1 eV on V), with Löwdin's projections of the states", "program": "dft", "known_error": "We haven't tested it with a U on an f shell, and without a U another choice of orbitals often changes a share by 10 to 60% of itself, and typically moves a centre by 0.1 eV, or by 0.3 for an early metal's d and 0.7 for a metal's p."}, "notes": ["The DFT code projects the states on free atoms' orbitals, made orthogonal by Löwdin's method, and our own script averages over energy, so counts and shares are approximate.", "A shell's centre is the mean energy of the middle 80% of its filled states, over all its element's atoms, and its marks are the means around their 10% and 90% points. Its count includes its share of the bonds, so a formally empty shell has one too.", "What a shell has below the lowest energy that is counted, as in the 2s bands of N, O and F, is left out, so its count can be short.", "Energies are from the valence-band top, and states are counted down to −12 eV, or −17 for Pb 6s. A shell may have gaps between its marks, so its centre is a mean and needn't be a level. Weight in a distant band can pull a mark far out, and the centre too.", "The U lowers the filled states of the shell that it acts on and raises the empty ones, so these figures depend on its size.", "In reality the 5f states of Pu are much changed by spin–orbit coupling and by correlation, which are left out, so their figures are only a rough guide.", "The shares of the highest filled and the lowest empty state are means over any states that are degenerate with them. Those within 0.3 eV can differ, since a flatter band nearby can outweigh that state.", "The rest of the states lies in shells that aren't named, such as most elements' outer s, or in no orbital, as between the atoms. Most metals' empty p shells aren't projected on, so their neighbours' counts and shares take in part of that weight.", "The d shell of Pu is wide enough to take in part of the neighbours' states, so its weight in the filled states can be too high.", "These states are calculated without spin–orbit coupling, which would split Pb 6p.", "The remaining notes are on the crystal's structure and ground state.", "r²SCAN+U can choose the wrong magnetic order, or give one to a crystal that really has none."], "caution": "The crystal's structure or ground state is in some doubt; see the notes after the results.", "values": {"filled_shells": {"Pb 6s": {"electrons_per_atom": 1.9, "centre_eV": -5.4, "lower_mark_eV": -7.0, "upper_mark_eV": -0.8}, "Pb 6p": {"electrons_per_atom": 0.7, "centre_eV": -3.6, "lower_mark_eV": -4.5, "upper_mark_eV": -1.7}, "Pu 6d": {"electrons_per_atom": 1.3, "centre_eV": -3.75, "lower_mark_eV": -5.0, "upper_mark_eV": -1.9}, "Pu 5f": {"electrons_per_atom": 4.7, "centre_eV": -1.64, "lower_mark_eV": -3.4, "upper_mark_eV": -0.4}, "V 3d": {"electrons_per_atom": 2.9, "centre_eV": -3.67, "lower_mark_eV": -4.6, "upper_mark_eV": -2.2}, "O 2p": {"electrons_per_atom": 4.7, "centre_eV": -2.75, "lower_mark_eV": -4.4, "upper_mark_eV": -1.2}}, "shares_within_0.3_eV_of_the_valence_band_top_percent": {"O 2p": 50, "Pu 5f": 37, "Pb 6s": 7, "V 3d": 2, "the rest": 3}, "shares_within_0.3_eV_of_the_conduction_band_bottom_percent": {"Pu 5f": 89, "O 2p": 4, "V 3d": 4, "the rest": 2}, "shares_of_the_highest_filled_state_percent": {"O 2p": 56, "Pu 5f": 30, "Pb 6s": 8, "V 3d": 2, "the rest": 3}, "shares_of_the_lowest_empty_state_percent": {"Pu 5f": 93, "O 2p": 2, "V 3d": 2, "the rest": 2}, "other_spins_edge_below_the_valence_band_top_eV": 0.55, "other_spins_edge_above_the_conduction_band_bottom_eV": 0.95, "top_and_bottom_have_opposite_spins": false}, "structure": {"cell": {"a": 8.76, "b": 5.85, "c": 7.658, "beta": 89.97}, "sites": [["Pb", "2a", 0, 0, 0], ["Pu", "2c", 0, 0, 0.5], ["V", "4i", 0.3699, 0, 0.26], ["O", "4i", 0.2437, 0, 0.4298], ["O", "4i", 0.2826, 0, 0.0697], ["O", "8j", 0.0212, 0.2495, 0.7225]], "relaxed_in": "r²SCAN+U (U = 1 eV on Pu and 1 eV on V)", "starting_structure": "a calculated one from the Alexandria database"}, "ground_state": {"method": "r²SCAN+U", "program": "dft", "energy_above_hull_meV_per_atom": 28, "magnetic_order": "ferromagnetic", "kind_of_order_is_decided_in_this_method": false}, "notes_on_the_results": {"notes": ["The remaining notes are on the crystal's structure and ground state.", "Another structure of this formula, one built by analogy with a form of PbThV₂O₈, in space group I-4m2, lies 15 meV per atom below the crystal.", "The ground state's moments on plutonium are the spins alone, without the orbital moments that spin–orbit coupling brings. The real moments on plutonium, and their order, may be quite different, or they may vanish.", "The magnetic order is undecided, since the lowest states are too close to rank with confidence.", "The electrons with a U may settle in several states, and this is the lowest that a search found in this cell."]}, "run_times": {"this_property": ["r²SCAN+U single point with density of states (12 atoms, 100 k-points, 1,152-point k-mesh for the density of states, spin-polarised): 1.9 min on 16 vCPUs (Intel Xeon)."]}}